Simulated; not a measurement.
{"material": "LuNi2Si2", "structure_type": "space group I4/mmm", "space_group": "I4/mmm (139)", "method": "Plane-wave PAW DFT, on a perfect, fully ordered crystal. r²SCAN, PBEsol and RPBE each relaxed it at 0 K within its space group, and searched its primitive cell for a lower electronic or magnetic state. Each keeps its own lattice. The main method is r²SCAN, whose lattice and moments any further method takes, with no such search. Spin–orbit coupling is left out unless it's named. The linearised Boltzmann equation was solved with harmonic phonons and their couplings from density-functional perturbation theory. It leaves out thermal expansion, anharmonicity, defects, and scattering by other electrons or by spins. A mean resistivity is that of the mean conductivity. A mean free path is the Fermi surface's ρλ over the resistivity, unless it's weighted by the current.", "lab_check": "This method missed its lab check. At room temperature the main method differed from the measured phonon-limited resistivities of 10 compounds by a factor of 1.6 on average (7 too low). Studies of one compound can differ by 70%. It differed from 16 less certain values, most of which include defects' resistance, by a factor of 1.9 on average (15 too low).", "conventional_cell_by_method": {"r²SCAN": {"a_A": 3.8829, "c_A": 9.4538}, "PBEsol": {"a_A": 3.8623, "c_A": 9.4361}, "RPBE": {"a_A": 3.9474, "c_A": 9.5914}}, "primitive_cell_in_r²SCAN": {"vectors_A": [[-1.9415, 1.9415, 4.7269], [1.9415, -1.9415, 4.7269], [1.9415, 1.9415, -4.7269]], "fractional_sites": [["Lu", 0.0, 0.0, 0.0], ["Ni", 0.75, 0.25, 0.5], ["Ni", 0.25, 0.75, 0.5], ["Si", 0.3747, 0.3747, 0.0], ["Si", 0.6253, 0.6253, 0.0]]}, "by_method": {"r²SCAN": {"resistivity_uohm_cm": {"295 K": {"along a": 20.6, "along c": 11.4, "mean": 16.2}, "373 K": {"along a": 26.3, "along c": 14.5, "mean": 20.7}, "673 K": {"along a": 45.8, "along c": 25.6, "mean": 36.3}}, "at_295_K": {"mean_free_path_nm": {"along a": 5.57, "along c": 6.48}, "current_weighted_mean_free_path_nm": {"along a": 6.66, "along c": 7.41}}, "on_the_0_K_Fermi_surface": {"electron_phonon_coupling": 0.41, "transport_coupling": {"along a": 0.46, "along c": 0.457}, "log_mean_phonon_meV": 20.2, "squared_plasma_energy_eV2": {"along a": 21.7, "along c": 38.2}}}, "PBEsol": {"resistivity_uohm_cm": {"295 K": {"along a": 19.9, "along c": 11.1, "mean": 15.7}, "373 K": {"along a": 25.3, "along c": 14.2, "mean": 20.1}, "673 K": {"along a": 44.3, "along c": 25.2, "mean": 35.4}}, "at_295_K": {"mean_free_path_nm": {"along a": 5.69, "along c": 6.46}, "current_weighted_mean_free_path_nm": {"along a": 6.76, "along c": 7.38}}, "on_the_0_K_Fermi_surface": {"electron_phonon_coupling": 0.398, "transport_coupling": {"along a": 0.438, "along c": 0.447}, "log_mean_phonon_meV": 19.7, "squared_plasma_energy_eV2": {"along a": 21.2, "along c": 37.7}}}, "RPBE": {"resistivity_uohm_cm": {"295 K": {"along a": 21.6, "along c": 11.7, "mean": 16.8}, "373 K": {"along a": 27.4, "along c": 14.9, "mean": 21.4}, "673 K": {"along a": 47.9, "along c": 26.4, "mean": 37.6}}, "at_295_K": {"mean_free_path_nm": {"along a": 5.56, "along c": 6.4}, "current_weighted_mean_free_path_nm": {"along a": 6.53, "along c": 7.2}}, "on_the_0_K_Fermi_surface": {"electron_phonon_coupling": 0.387, "transport_coupling": {"along a": 0.428, "along c": 0.432}, "log_mean_phonon_meV": 19.1, "squared_plasma_energy_eV2": {"along a": 19.5, "along c": 35.1}}}, "r²SCAN with spin–orbit coupling": {"resistivity_uohm_cm": {"295 K": {"along a": 21.0, "along c": 11.6, "mean": 16.5}, "373 K": {"along a": 26.6, "along c": 14.8, "mean": 21.0}, "673 K": {"along a": 46.5, "along c": 26.1, "mean": 36.8}}, "at_295_K": {"mean_free_path_nm": {"along a": 5.51, "along c": 6.43}, "current_weighted_mean_free_path_nm": {"along a": 6.58, "along c": 7.33}}, "on_the_0_K_Fermi_surface": {"electron_phonon_coupling": 0.411, "transport_coupling": {"along a": 0.46, "along c": 0.459}, "log_mean_phonon_meV": 20.1, "squared_plasma_energy_eV2": {"along a": 21.4, "along c": 37.7}}}}, "mean_resistivity_at_295_K": {"range_across_methods_as_percent_of_their_mean": 6.8, "over_copper's_in_the_same_functional": {"r²SCAN": 9.79, "PBEsol": 9.7, "RPBE": 9.02, "r²SCAN with spin–orbit coupling": 9.95}}, "convergence_in_r²SCAN_at_295_K": {"meshes": {"electrons": [20, 20, 20], "phonons": [4, 4, 4], "scattering": [16, 16, 16]}, "compared_with": "only a scattering mesh of half the divisions", "largest_change_of_the_resistivity_along_an_axis_percent": 0.2}, "run_times": ["r²SCAN relaxation of the crystal, with a search for lower electronic states, in the DFT code (5 atoms): 615 s on 32 vCPUs (Intel Xeon).", "PBEsol relaxation of the crystal, with a search for lower electronic states, in the DFT code (5 atoms): 154 s on 32 vCPUs (AMD EPYC).", "RPBE relaxation of the crystal, with a search for lower electronic states, in the DFT code (5 atoms): 134 s on 32 vCPUs (AMD EPYC).", "r²SCAN phonons and phonon-limited resistivity, in the DFT code (5 atoms): 3,221 s on 32 vCPUs (AMD EPYC 9755).", "PBEsol phonons and phonon-limited resistivity, in the DFT code (5 atoms): 119 s on one H100.", "RPBE phonons and phonon-limited resistivity, in the DFT code, 2 runs (5 atoms): 795 to 932 s each on 32 vCPUs (AMD EPYC, Intel Xeon).", "r²SCAN with spin–orbit coupling phonons and phonon-limited resistivity, in the DFT code (5 atoms): 26,507 s on 32 vCPUs (Intel Xeon).", "r²SCAN phonons and phonon-limited resistivity, in the DFT code (5 atoms): 125 s on one H100.", "PBEsol phonons and phonon-limited resistivity, in the DFT code (5 atoms): 2,045 s on 32 vCPUs (Intel Xeon).", "r²SCAN with spin–orbit coupling phonons and phonon-limited resistivity, in the DFT code (5 atoms): 577 s on one H100."]}